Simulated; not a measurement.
{"formula": "TlAg2SrCl8", "space_group": "P2/m", "property": "magnetic ground state among collinear orders", "method": {"name": "r²SCAN+rVV10", "program": "dft", "known_error": "On insulators without a U in our tests, it told rightly whether a magnet has a net moment or is an antiferromagnet in 124 of 135, missed measured ordered moments by 0.4 μB on average, and gave an order to 9 of 22 that really have none. Its competing phases and elements may have used any of our builds. Put on one zero, their energies agreed within 0.13 meV per atom in nine of ten, but about one magnetic run in fifty ended in another state."}, "notes": ["The moments are spins alone, and a site's is that within a sphere whose radius is about 0.4 of its atom's shortest bond.", "A label such as Cl2 counts that element's sites, in the structure's order.", "The values with spin–orbit coupling rest on a further run, with no atom moved and the spins started along c. All the others leave it out."], "caution": "Some of these results are doubtful; see the notes after them.", "values": {"magnetic_order": "antiferromagnetic", "kind_of_order_is_decided_in_this_method": true, "net_moment_μB_per_formula_unit": 0.0, "site_moments_μB": {"Ag": [0.18, -0.18], "Cl2": [0.11, -0.11]}, "with_spin_orbit": {"sizes_of_spin_moments_μB": {"Ag": 0.19}}, "without_it_on_the_same_k_points": {"sizes_of_spin_moments_μB": {"Ag": 0.19}}, "list_of_orders": [{"order": "the ground state's order (spins opposed in all of the Ag–Ag pairs at 3.91 Å, none at 4.05 Å, none at 6.17 Å and all at 6.51 Å)", "energy_meV_per_magnetic_atom": -10.9}, {"order": "spins opposed in all of the Ag–Ag pairs at 3.91 Å, none at 4.05 Å, all at 6.17 Å and all at 6.51 Å", "energy_meV_per_magnetic_atom": -10.9}, {"order": "spins opposed in all of the Ag–Ag pairs at 3.91 Å, none at 4.05 Å, all at 6.17 Å and none at 6.51 Å", "energy_meV_per_magnetic_atom": -10.8}, {"order": "spins opposed in all of the Ag–Ag pairs at 3.91 Å, none at 4.05 Å, none at 6.17 Å and none at 6.51 Å", "energy_meV_per_magnetic_atom": -10.0}, {"order": "parallel spins", "energy_meV_per_magnetic_atom": 0}]}, "structure": {"cell": {"a": 6.165, "b": 7.96, "c": 6.512, "beta": 93.58}, "sites": [["Tl", "1a", 0, 0, 0], ["Ag", "2l", 0.5, 0.2455, 0.5], ["Sr", "1b", 0, 0.5, 0], ["Cl", "2m", 0.2638, 0, 0.3498], ["Cl", "2n", 0.2714, 0.5, 0.3718], ["Cl", "4o", 0.2421, 0.226, 0.8466]], "relaxed_in": "r²SCAN+rVV10", "starting_structure": "a calculated one from the Alexandria database"}, "ground_state": {"method": "r²SCAN+rVV10", "program": "dft", "energy_above_hull_meV_per_atom": 58}, "notes_on_the_results": {"notes": ["By their coarse meshes of k-points, the list's energies can be several meV off.", "Spins are opposed in all of the Ag–Ag pairs at 3.91 Å and in none at 4.05 Å. The spins form (011) layers 2.6 Å apart, two up and two down.", "This is the lowest state found from 17 collinear starts. The list's distances and energies, per Ag, are from rougher runs with fewer k-points, on the structure relaxed from parallel spins. With the full k-points, and relaxed only where that promised a gain, this state lies 10.5 meV per Ag below parallel spins. Relaxing this order promised next to no gain, so its structure is the one to which the parallel start relaxed. The list leaves out further states, from −0.7 up.", "In r²SCAN+rVV10, a gap as narrow as this crystal's is often half the real one, or less."]}}